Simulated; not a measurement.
{"formula": "InGa7Sb8", "space_group": "F-43m", "property": "barrier to an ion's migration", "of": {"ion": "Sb", "charge": -3, "mechanism": "vacancy", "path": "the easiest"}, "method": {"name": "r²SCAN+rVV10 in a supercell, on paths from nudged elastic bands in the learned potential PET-MAD", "program": "The DFT code, with UPET 0.3.1 and ASE 3.30 for the paths"}, "notes": ["The barrier is the least energy, above the lowest form of one isolated vacancy, at which the hops that were found join into an endless path. The energy to make the vacancy, its binding to other defects, and zero-point motion are left out.", "The potential's own figures come from structures that the learned potential PET-MAD relaxed and DFT didn't. The potential was trained on r²SCAN, and has no notion of charge.", "The limiting hop is that of DFT's path, and needn't be the one that sets the potential's own barrier.", "An element's sites are numbered in the order in which the structure lists them.", "The search follows a limited number of forms and hops, and can miss a lower path.", "Fixed settings of the search for hops, unless a run says otherwise: BFGS relaxes the defect's forms to 0.015 eV/Å or for 150 steps, whichever comes first. Each hop is first relaxed halfway along, in up to 5 of the roomiest ways past the atoms in between. Only hops that may bear on a barrier, and a few more, get a band, by one of those ways. Another way gets one only if its middle lies below that band's top, so a lower way can be missed. A band starts with 5 to 9 images between its ends, and has springs of 1 eV/Å² and the improved tangent. FIRE moves it to 0.3 eV/Å or for 25 steps, and then, with its top image climbing and looser limits for the others, to 0.04 eV/Å or for 80 steps. A band that passes a resting place is split there. A top image that hasn't settled is then moved on its own, by BFGS. A hop is given up if its ends relax to other places, if over 0.12 eV/Å is left on its top image, or if an atom jumps over 2.2 Å between images. In a larger cell BFGS relaxes each form and saddle to 0.01 eV/Å or for 110 steps, with a saddle kept from moving along its band. Any band still running 120 minutes into the search is stopped, and so is any relaxation at 180 minutes.", "Fixed settings of DFT's correction of a hop: it takes up to 10 quasi-Newton steps, which start from the potential's force constants and move no atom over 0.2 Å. They end once the next is predicted to change the energy by under 0.02 eV, or 0.06 after the last that is allowed, and that change is added. A saddle whose first forces reach 0.15 eV/Å (rms) is also tested by a step off it, if any step is left.", "The values leave out spin–orbit coupling.", "The remaining notes are on the crystal's structure and ground state.", "With spin–orbit coupling a gap in r²SCAN+rVV10 is usually too narrow, so it needn't be nearer the real one than the gap without."], "caution": "Some of these results are doubtful; see the notes after them.", "values": {"barrier_eV": 2.04, "path_crosses_the_crystal": "in all three directions", "hops_calculated_in_DFT": [{"between": "Sb2 and Sb1", "length_Å": 4.36, "direction": "along ⟨110⟩", "saddle_above_the_lowest_form_eV": 2.04}, {"between": "Sb2 and Sb2", "length_Å": 4.21, "direction": "along ⟨110⟩", "saddle_above_the_lowest_form_eV": 2.04}, {"between": "Sb2 and Sb2", "length_Å": 4.5, "direction": "along ⟨110⟩", "saddle_above_the_lowest_form_eV": 2.45}], "neighbours_of_the_moving_ion": {"at_the_limiting_saddle": "2 Ga at 2.71 to 2.81 Å, 1 In at 2.95 Å and 1 Sb at 3.11 Å", "nearest_other_atom_there": "Ga at 3.38 Å", "nearest_Ga_when_it_is_on_its_lattice_site": "4 at 2.67 Å"}, "by_the_learned_potential_alone": {"barrier_without_size_correction_eV": 2.49, "energies_along_the_limiting_hop_without_size_correction_eV": [0.0, 0.31, 0.62, 1.59, 1.81, 2.13, 2.34, 2.59, 1.63, 1.18, 1.2], "limiting_hop_bows_by_Å": 0.7}}, "structure": {"cell": {"a": 12.317}, "sites": [["In", "4a", 0, 0, 0], ["Ga", "4b", 0.5, 0.5, 0.5], ["Ga", "24g", 0.0002, 0.25, 0.25], ["Sb", "16e", 0.375, 0.375, 0.375], ["Sb", "16e", 0.8707, 0.8707, 0.8707]], "relaxed_in": "r²SCAN+rVV10", "starting_structure": "an ordered model of a disordered alloy, made by putting other elements into a structure from the Materials Project or the Crystallography Open Database and relaxing it with the learned potential PET-OMat"}, "ground_state": {"method": "r²SCAN+rVV10", "program": "dft", "energy_above_hull_meV_per_atom": 10, "magnetic_order": "none"}, "notes_on_the_results": {"notes": ["The supercell has 64 atoms and repeats every 12.3 Å, with the crystal's lattice held. The vacancy is made by removing Sb³⁻, against a uniform background charge, so no polaron goes with it. The crystal's gap is too narrow to tell whether the vacancy keeps that charge, or passes some of it to the bands.", "As the potential relaxes it in this supercell, without DFT, the vacancy is lowest at Sb2 (1 atom of In has moved 1.6 Å). It is 1.19 eV higher at Sb1.", "The potential, which knows no charge, moves other atoms by over 0.7 Å, so r²SCAN+rVV10 also started the charged vacancy without that move. Those atoms ended in about the same places from both starts, which needn't be where the potential has them.", "The barrier isn't corrected for the strain between the defect and its periodic copies, which is often worth 0.1 eV. The potential's correction, from a cell of 256 atoms (21.3 Å), wasn't applied, since not every form and saddle could be followed into that cell. By a sum over point charges, the charge's interaction with its copies makes the barrier too high by about 1.1 eV divided by the static permittivity, which wasn't calculated.", "On the potential's vacancy and saddle, r²SCAN+rVV10 found forces of 0.12 eV/Å (rms). Relaxing them in r²SCAN+rVV10 moved atoms by up to 0.79 Å. That took 1 step for the vacancy and 9 steps for the saddle.", "Of 7 candidate hops, the potential has a finished band for 6. With no correction for the cell's size, it has the limiting hop's top at 2.59 eV. The lowest hops that this calculation left to the potential are one from Sb1 to Sb1, of 4.35 Å along ⟨110⟩, with its top at 3.27 eV; one from Sb1 to Sb1, of 4.36 Å along ⟨110⟩, at 3.39 eV; one from Sb2 to Sb1, of 6.21 Å along ⟨100⟩, at 4.38 eV. Those with no finished band include one from Sb2 to Sb1, of 6.11 Å along ⟨100⟩, whose roughly relaxed middle lies at 5.21 eV.", "In the supercell the potential has 2.49 eV for the saddle that limits its own easiest path, and on the same structures, with no atom moved, a second potential, PET-OMat, has 2.22 eV.", "The remaining notes are on the crystal's structure and ground state.", "In r²SCAN+rVV10, a gap as narrow as this crystal's is often half the real one, or less."]}, "run_times": {"this_property": ["The learned potential PET-MAD, relaxations and nudged elastic bands for a vacancy's hops, then single points of the smaller cell in PET-OMat (63 atoms, at least 6 paths, minima and saddles relaxed again with 255 atoms): 11 min on 16 vCPUs (AMD EPYC).", "The learned potential PET-MAD, finite-difference Hessian to precondition DFT's steps, 5 runs (63 atoms): 31 to 57 s each on 4 vCPUs, summing to 3.9 min.", "r²SCAN+rVV10 single point, 27 runs (63 atoms, 4 k-points, charged cell): 12 to 31 s each on 16 vCPUs, summing to 8.6 min.", "Together these used 5.5 vCPU-hours."]}}